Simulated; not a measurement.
{"formula": "Zn3FeCr8S16", "space_group": "R3m", "property": "lattice thermal conductivity", "of": {"temperature_K": 600}, "method": {"name": "the phonons' Boltzmann equation with three-phonon, four-phonon and isotope scattering but none by spins, and wave-like tunnelling between branches, on forces from r²SCAN", "program": "The DFT code, phono3py 4.13 and FourPhonon 1.3, with our own scripts for the force constants", "known_error": "In our test of r²SCAN near 300 K on 44 crystals that are bonded in three dimensions, it lay typically 13% above single crystals' measured values and 50% above polycrystals', and one in ten was off by a factor of 2. None of those was a metal or a magnet, or held hydrogen."}, "notes": ["The crystal is taken as perfectly ordered, and any mixing of its elements on one kind of site, as in a solid solution, would usually lower the conductivity, and greatly if their masses differ widely.", "The conductivity is a mean over directions, for the perfect lattice as it is at 0 K, whether or not that survives to this temperature.", "The force constants were fitted to the forces in 50 randomly displaced supercells, with Born charges found by perturbation theory with PBEsol+U, on the crystal as relaxed in that, with a U of 2.8 eV on Cr and 3.5 eV on Fe.", "The strongest bonds set the cubic forces' share, which says little of a loosely held atom.", "The carriers' medians are weighted by the heat that each mode carries, and that of the free path needn't be the product of the other two. These medians follow whichever modes still carry the heat, so more scattering can raise them.", "Branches are counted from the lowest at each wavevector.", "The phonons' mesh has 225 wavevectors, and a listed mode's share of the heat is that of all its equivalent wavevectors together. The modes nearest Γ also stand for the longer waves that the mesh misses, so their shares, and those of the lowest frequencies, depend on the mesh. The four-phonon rates are sampled at random, so the lifetime and share of a mode that is scattered mostly that way can be far off.", "Tunnelling between branches is in the conductivity, and is left out of the shares of the heat and of the medians.", "But for a few atoms, the crystal's cell is nearly 2 copies of a smaller one.", "The smaller cell's bands and phonon branches are folded into this one's zone, so a gap may be direct, or a state or mode lie at Γ, only by that folding.", "An element's sites are numbered in the order in which the structure lists them.", "The heat capacity and the diffusivity too are the vibrations' alone.", "Wavevectors q are in the reciprocal axes of the conventional cell.", "The remaining notes are on the crystal's structure and ground state.", "r²SCAN's large moments can open a gap in a chalcogenide or pnictide of Fe, Co or Ni that is really a metal, as FeSe is, though a real gap may also be over twice as wide.", "r²SCAN can choose the wrong magnetic order, or give one to a crystal that really has none."], "caution": "The crystal's structure or ground state is in some doubt; see the notes after the results.", "values": {"conductivity_W_per_m_K": 6.8, "conductivity_by_axis_W_per_m_K": {"a": 6.5, "b": 6.5, "c": 7.5}, "isotopically_pure_conductivity_W_per_m_K": 6.9, "conductivity_in_100_nm_grains_W_per_m_K": 4.1, "conductivity_by_axis_within_one_100_nm_grain_W_per_m_K": {"a": 4.0, "b": 4.0, "c": 4.2}, "frequency_below_which_heat_is_carried_in_100_nm_grains_cm-1": {"50%": 71, "90%": 166}, "percent_of_heat_by_the_lowest_three_branches_in_100_nm_grains": 60, "lattice_thermal_diffusivity_mm2_per_s": 3.0, "isochoric_heat_capacity_MJ_per_m3_K": 2.25, "heat_carriers": {"median_free_path_nm": 66, "median_speed_km_per_s": 3.2, "median_lifetime_ps": 14, "percent_of_heat_capacity_that_carries_half_the_heat": 0.63}, "frequency_below_which_heat_is_carried_cm-1": {"50%": 67, "90%": 139}, "percent_of_heat_by_frequency_cm-1": {"0 to 40": 29, "40 to 60": 16, "60 to 80": 29, "80 to 100": 11, "100 to 120": 4, "120 to 140": 1, "140 to 160": 3, "160 to 180": 3, "over 180": 5}, "percent_of_heat_by_branch": {"1": 23, "2": 30, "3": 20, "4": 7, "5": 7, "6": 1, "7 to 84": 13}, "modes_that_carry_the_most_heat": [{"branch": 2, "at": "q = (1/5, 0, 1/3)", "equivalent_wavevectors": 6, "frequency_cm-1": 39, "speed_km_per_s": 3.3, "lifetime_ps": 52, "percent_of_heat": 3.9}, {"branch": 3, "at": "q = (1/5, 0, 0)", "equivalent_wavevectors": 6, "frequency_cm-1": 67, "speed_km_per_s": 6.0, "lifetime_ps": 14, "percent_of_heat": 3.8}, {"branch": 2, "at": "q = (1/5, 0, 0)", "equivalent_wavevectors": 6, "frequency_cm-1": 37, "speed_km_per_s": 3.2, "lifetime_ps": 47, "percent_of_heat": 3.8}, {"branch": 3, "at": "q = (0, 0, 1/3)", "equivalent_wavevectors": 2, "frequency_cm-1": 21, "speed_km_per_s": 6.5, "lifetime_ps": 160, "percent_of_heat": 3.5}, {"branch": 3, "at": "q = (1/5, 0, 1/3)", "equivalent_wavevectors": 6, "frequency_cm-1": 68, "speed_km_per_s": 5.8, "lifetime_ps": 12, "percent_of_heat": 2.8}, {"branch": 3, "at": "q = (0, 1/5, 1/3)", "equivalent_wavevectors": 6, "frequency_cm-1": 71, "speed_km_per_s": 6.0, "lifetime_ps": 11, "percent_of_heat": 2.8}, {"branch": 1, "at": "q = (1/5, 0, 2/3)", "equivalent_wavevectors": 6, "frequency_cm-1": 45, "speed_km_per_s": 3.2, "lifetime_ps": 46, "percent_of_heat": 2.8}, {"branch": 1, "at": "q = (1/5, 0, 1/3)", "equivalent_wavevectors": 6, "frequency_cm-1": 39, "speed_km_per_s": 3.4, "lifetime_ps": 33, "percent_of_heat": 2.8}], "heat_capacity_weighted_anharmonic_linewidth_percent_of_frequency": 1.5, "cubic_forces_at_classical_thermal_displacements_percent_of_harmonic": 24, "four_phonon_percent_of_heat_carrying_phonons_scattering": 16, "tunnelling_percent_of_conductivity": 7}, "structure": {"cell": {"a": 7.061, "c": 34.628}, "sites": [["Zn", "3a", 0, 0, 0], ["Zn", "3a", 0, 0, 0.1253], ["Zn", "3a", 0, 0, 0.5002], ["Fe", "3a", 0, 0, 0.6249], ["Cr", "3a", 0, 0, 0.3125], ["Cr", "3a", 0, 0, 0.8125], ["Cr", "9b", 0.167, 0.833, 0.3959], ["Cr", "9b", 0.167, 0.833, 0.8961], ["S", "3a", 0, 0, 0.1924], ["S", "3a", 0, 0, 0.4331], ["S", "3a", 0, 0, 0.6915], ["S", "3a", 0, 0, 0.9328], ["S", "9b", 0.1544, 0.8456, 0.7693], ["S", "9b", 0.1547, 0.8453, 0.2695], ["S", "9b", 0.1791, 0.8209, 0.0224], ["S", "9b", 0.1796, 0.8204, 0.5226]], "relaxed_in": "r²SCAN", "starting_structure": "a calculated one from the Materials Project"}, "ground_state": {"method": "r²SCAN", "program": "dft", "energy_above_hull_meV_per_atom": 0, "magnetic_order": "ferrimagnetic"}, "notes_on_the_results": {"notes": ["The forces are those of the ferrimagnetic state that was calculated, at 0 K. Its spins then have less symmetry than the crystal, so the fit averages the force constants over their domains, and misses the harmonic forces by 4.3%. Heat that the spins carry is left out, and so is their scattering of phonons. That scattering would lower the lattice's part, above all where the spins are disordered. In our test at 300 K, MnF₂, MnO and MnTe, and NiO and Fe₂O₃ with a U, came out at 0.7 to 1.4 times their measured conductivities, but Cr₂O₃ at 3.4 times.", "The conductivity would be 18% higher without four-phonon scattering, and unchanged in the relaxation-time approximation.", "Our own correction for the longest sound waves, which phono3py's mesh samples poorly, gives 4% of the conductivity.", "The grains' walls are taken to scatter every phonon. The conductivity in grains includes 0.44 W/(m K) of tunnelling, which was calculated again with the walls' scattering added to the modes' widths. The values by axis within one grain include tunnelling.", "Tunnelling isn't calculated again for the mean values without four-phonon scattering and with one isotope of each element, but is held at 0.47 W/(m K).", "By the fitted force constants, the lowest optical mode at Γ is 77 cm⁻¹, moving the atoms mostly perpendicular to c, with 44% of its kinetic energy on S, 39% on Cr (19% on Cr4 and 19% on Cr3) and 14% on Zn; and the lowest mode of the waves that double the cell, at q = (0, 0, 3/2), is 44 cm⁻¹, moving the atoms mostly perpendicular to c, with 43% of its kinetic energy on S (15% on S8), 35% on Cr (22% on Cr4) and 19% on Zn (11% on Zn3). A mode can be low because its atoms are heavy, so these shares needn't show which atom is held most loosely.", "A separate calculation of its harmonic spectrum, by frozen waves, found no imaginary mode at its own wavevectors.", "The remaining notes are on the crystal's structure and ground state.", "In its magnetic order, a distortion strains the crystal by up to 0.3% and shifts atoms by up to 0.02 Å, which is averaged out in the structure that is given."]}, "run_times": {"this_property": ["Drawing of randomly displaced supercells: 2 s on 4 vCPUs (Intel Xeon).", "r²SCAN single point, 54 runs (spin-polarised): from 66 s (140 atoms, 3 k-points) to 10 min (140 atoms, 6 k-points) on 16 vCPUs, summing to 3.3 h.", "PBEsol+U single point, 2 runs (28 atoms, 24 k-points, spin-polarised): 64 to 66 s each on 4 vCPUs (Intel Xeon).", "PBEsol+U single point, 2 runs (28 atoms, spin-polarised): 20 s (81 k-points) and 1.7 min (120 k-points) on 16 vCPUs.", "PBEsol+U search for the lowest filling of the orbitals (28 atoms, 4 k-points, spin-polarised, light settings): 3.2 min on 4 vCPUs (Intel Xeon).", "PBEsol+U relaxation (28 atoms, 32 k-points, spin-polarised, 5 steps): 79 s on 16 vCPUs (Intel Xeon).", "PBEsol+U single point with band energies, 2 runs (28 atoms, 81 k-points, spin-polarised): 81 s (bands at 22 k-points) and 2.0 min (bands at 80 k-points) on 16 vCPUs (Intel Xeon).", "PBEsol+U DFPT permittivity and Born charges with their ground state (28 atoms, 63 k-points, further k-points of its own for the field's response, spin-polarised): 18 min on 16 vCPUs (Intel Xeon).", "phono3py and FourPhonon, phonon Boltzmann transport with three-phonon scattering and randomly sampled four-phonon processes, after a fit of force constants to given forces (28 atoms, 225 three-phonon q-points): 7.3 min on 16 vCPUs (AMD EPYC).", "Together these used 61 vCPU-hours."]}}